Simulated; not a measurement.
{"formula": "ErYO2Te", "space_group": "P2_1/m", "property": "refractive index and optical absorption", "method": {"name": "r²SCAN by independent particles, moved to HSE06's gap, without excitons, local fields, phonons or spin–orbit coupling", "program": "our DFT code", "known_error": "We have no test with 4f electrons held in the core, and in our tests on 54 other crystals with direct gaps over 1.2 eV, it missed the refractive index measured below the gap by 3% on average."}, "notes": ["If p, d or f levels of Te form a band edge, spin–orbit coupling mixes them, which can shrink the spread between polarisations. The 4f electrons of Er are held in the core, so every transition from or to them is missing, and the real crystal can absorb light below these onsets.", "The onsets share the error of HSE06's gap. In our tests on six semiconductors with 4f electrons in the core, HSE06's gap was narrower than the measured one, mostly an edge of absorption, by 0.35 eV on average and by up to 0.6.", "Coordinates of k are in the reciprocal axes of the conventional cell.", "The remaining notes are on the crystal's structure and ground state.", "Er is calculated as trivalent, with its 4f electrons held in the core, so their moment and levels are left out. Its PAW file is pslibrary's, regenerated with an added f projector that was set by agreement with VASP.", "The gap in r²SCAN is usually too narrow, but the 4f levels that are left out, above all Pr's and Tb's, can really lie inside a wide gap, and make the real one narrower still.", "The ground state's values with spin–orbit coupling are our DFT code's without it, plus the changes that VASP finds in r²SCAN, since our DFT code can't add it with our PAW files that hold 4f electrons in the core."], "caution": "Some of these results are doubtful; see the notes after them.", "values": {"refractive_index_at_long_wavelengths": 2.36, "electronic_permittivity": 5.58, "refractive_index_at_589_nm": 2.49, "refractive_index_at_589_nm_by_polarisation": {"perpendicular to the bc plane": 2.41, "along b": 2.47, "along c": 2.59}, "birefringence_at_long_wavelengths": 0.133, "birefringence_at_589_nm": 0.18, "abbe_number": 14, "onset_of_direct_absorption_at_1_per_μm_eV": 3.39, "onset_above_band_gap_eV": 0.79, "onset_of_direct_absorption_at_10_per_μm_eV": 4.0, "direct_absorption_at_589_nm_per_μm": 0, "efficiency_of_an_ideal_solar_cell_0.5_μm_thick_by_direct_absorption_percent": 1.4}, "structure": {"cell": {"a": 6.731, "b": 4.039, "c": 7.671, "beta": 106.59}, "sites": [["Er", "2e", 0.1595, 0.25, 0.4115], ["Y", "2e", 0.1684, 0.25, 0.922], ["O", "2e", 0.9812, 0.25, 0.1242], ["O", "2e", 0.9911, 0.25, 0.619], ["Te", "2e", 0.5469, 0.25, 0.7575]], "relaxed_in": "r²SCAN", "starting_structure": "a calculated one from the Alexandria database"}, "ground_state": {"method": "r²SCAN", "program": "our DFT code", "energy_above_hull_meV_per_atom": 0, "magnetic_order_without_4f_moments": "none"}, "notes_on_the_results": {"notes": ["Every transition is moved up by 0.32 eV, which makes the least direct gap 3.18 eV, as in HSE06. The band gap in HSE06 is 2.60 eV, and without phonons nothing is absorbed between the two.", "The transition across r²SCAN's least direct gap, at the zone-boundary point k = (0.5, 0, 0), is allowed: its Kane energy 2|p|²/m is 1.18 eV, as a mean over polarisations.", "Some polarisation reaches 1 per μm at 3.20 eV, and at 3.89 eV all of them do, a spread of 0.69 eV. The first polarisation lies along b and the last nearly perpendicular to the bc plane, 90° apart.", "Up to 10 eV, the mean ε₂, smoothed by 0.1 eV, has peaks of 8.3 at 4.4 eV, 8.8 at 5.6 eV and 6.9 at 7.1 eV.", "Sunlight (AM1.5G) offers 5.1 mA/cm² above the band gap of 2.60 eV, of which a film 500 nm thick on a mirror, with no reflection at its front, absorbs 0.7 by direct transitions. With only the radiative loss of a perfect absorber with that gap, a film's efficiency would be 1.4%. With so indirect a gap a real film also absorbs with a phonon's help, as silicon does, and could be far more efficient.", "Spin–orbit coupling, which is left out, narrows the least direct gap by an estimated 0.08 eV, and may move the onsets by as much."]}, "run_times": {"this_property": ["Our DFT code, HSE06 single point with band energies (10 atoms, 50 k-points, bands at 7 k-points): 1.8 min on 16 vCPUs (Intel Xeon).", "Our DFT code, r²SCAN single point with independent-particle optics (10 atoms, 96 k-points, 48-point k-mesh for the optics, 109 bands, k·p interpolation between the k-points): 2.0 min on 4 vCPUs (Intel Xeon).", "Our DFT code, r²SCAN single point with independent-particle optics (10 atoms, 96 k-points, 1 k-point for the optics, 39 empty bands): 28 s on 4 vCPUs (Intel Xeon).", "Together these used 39 vCPU-minutes."]}}